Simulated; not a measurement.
{"series": "WOF4* → WF4* + O*, on the clean faces of conductors", "what_changes": "the face", "about": "These values are gathered from the members' own records, and the series may have further members that aren't given here. A pair of members is compared in the methods that have both. The methods disagree on it if two put it in opposite orders, each by more than any stated margin, and it's otherwise too close to tell if one is within that margin. Signs are counted likewise. A percentage is null where the mean size is within the margin. Agreement between methods doesn't show that they're right.", "quantities": [{"quantity": "the reaction's energy, in eV", "methods_and_checks": ["Plane-wave PAW DFT. rev-vdW-DF2 made the structures and vibrations, from starts that learned potentials proposed, and r²SCAN+rVV10, optB88-vdW and RPBE are single points on those structures. optB88-vdW is close kin to rev-vdW-DF2, so their agreement shows little, and RPBE has no dispersion, so it binds large fragments too weakly. A star marks what is adsorbed. Each fragment is alone in its cell on a clean face, where a film that grows is crowded and rough. Energies are electronic, with no zero-point energy unless they say so. Against 9 binding energies of H, O and small molecules on Ru, Rh and Ir, derived from measurements, the mean absolute error was 0.33 eV (29% of the mean size) in rev-vdW-DF2, 0.49 (43%) in r²SCAN+rVV10, 0.33 (29%) in optB88-vdW and 0.29 (25%) in RPBE. In rev-vdW-DF2, all of them were too strong. RPBE's error is mostly that of NH₃ and two alkanes, which it binds too weakly or not at all. In rev-vdW-DF2, 7 differences between them of over 0.2 eV (0.61 on average) were 25% off, and 100% had the right sign. So rev-vdW-DF2 missed our pass mark (0.2 eV and 25%, with differences under 50% off and 85% right in sign). Trends between faces are barely tested. No measured case had a halogen, a precursor or a large ligand, or was on Mo or a compound. In all 26 whole reactions that were checked against tabulated enthalpies (of metal halides, carbonyls and RuO₄), all four methods put the way from the gaseous precursor to the film too far uphill, by a mean 1.6 to 1.9 eV a molecule (47% to 57% of the mean size). Their spread doesn't show this error, and how it's shared among the steps is unknown."], "members": [{"member": "W(110)", "rev-vdW-DF2": -0.96, "r²SCAN+rVV10": -1.1, "optB88-vdW": -0.94, "RPBE": -0.91}, {"member": "tetragonal WSi₂(112)", "note": "WOF4* is taken as it lands from the gas, with no full bond from its W to the slab. A form with one may be much lower, and may be the one in which it lands on another face. O* moves distant atoms of the slab by up to 0.49 Å, so its energy may include a change of the face itself.", "rev-vdW-DF2": -0.56, "r²SCAN+rVV10": -0.85, "optB88-vdW": -0.54, "RPBE": -0.01}], "agreement": {"margin": 0.05, "all methods but RPBE": {"on_each_member's_sign": {"agree": 2, "disagree": 0}, "on_each_pair's_order": {"agree": 1, "disagree": 0}}, "all methods": {"on_each_member's_sign": {"agree": 1, "disagree": 0, "too_close_to_tell": 1}, "on_each_pair's_order": {"agree": 1, "disagree": 0}}, "r²SCAN+rVV10 against rev-vdW-DF2": {"on_each_member's_sign": {"agree": 2, "disagree": 0}, "on_each_pair's_order": {"agree": 1, "disagree": 0}, "mean_difference": -0.215, "mean_absolute_difference_as_percent_of_the_mean_size": 28.3, "mean_absolute_difference_in_changes_between_members_as_percent_of_their_mean_size": 37.5}, "optB88-vdW against rev-vdW-DF2": {"on_each_member's_sign": {"agree": 2, "disagree": 0}, "on_each_pair's_order": {"agree": 1, "disagree": 0}, "mean_difference": 0.02, "mean_absolute_difference_as_percent_of_the_mean_size": 2.6, "mean_absolute_difference_in_changes_between_members_as_percent_of_their_mean_size": 0.0}, "RPBE against rev-vdW-DF2": {"on_each_member's_sign": {"agree": 1, "disagree": 0, "too_close_to_tell": 1}, "on_each_pair's_order": {"agree": 1, "disagree": 0}, "mean_difference": 0.3, "mean_absolute_difference_as_percent_of_the_mean_size": 39.5, "mean_absolute_difference_in_changes_between_members_as_percent_of_their_mean_size": 125.0}}}, {"quantity": "the barrier, as the rise from the reactants to the highest of them, the top and the products, in eV", "methods_and_checks": ["Plane-wave PAW DFT. rev-vdW-DF2 made the structures and vibrations, from starts that learned potentials proposed, and r²SCAN+rVV10, optB88-vdW and RPBE are single points on those structures. optB88-vdW is close kin to rev-vdW-DF2, so their agreement shows little, and RPBE has no dispersion, so it binds large fragments too weakly. A star marks what is adsorbed. Each fragment is alone in its cell on a clean face, where a film that grows is crowded and rough. Energies are electronic, with no zero-point energy unless they say so. Against 15 barriers of small molecules on Ru, Rh, Ir and NiAl, derived from measurements (three are those of functionals that match molecular beams, one of them RPBE), the mean absolute error was 0.41 eV (46% of the mean size) in rev-vdW-DF2, 0.50 (55%) in r²SCAN+rVV10, 0.35 (39%) in optB88-vdW and 0.16 (18%) in RPBE. On average rev-vdW-DF2 put the 7 from the gas 0.56 eV (77%) too low, the 5 splittings on the surface 0.29 eV (31%) too low and the 3 recombinations 0.28 eV (22%) too high. In rev-vdW-DF2, 29 differences between them of over 0.2 eV (0.87 on average) were 58% off, and 86% had the right sign. So rev-vdW-DF2 missed our pass mark (0.2 eV and 25%, with differences under 50% off and 85% right in sign). RPBE met it. Trends between faces are barely tested. No measured case had a halogen, a precursor or a large ligand, or was on Mo or a silicide. In all 26 whole reactions that were checked against tabulated enthalpies (of metal halides, carbonyls and RuO₄), all four methods put the way from the gaseous precursor to the film too far uphill, by a mean 1.6 to 1.9 eV a molecule (47% to 57% of the mean size). Their spread doesn't show this error, and how it's shared among the steps is unknown."], "members": [{"member": "W(110)", "rev-vdW-DF2": 0.14, "r²SCAN+rVV10": 0.08, "optB88-vdW": 0.15, "RPBE": 0.2}, {"member": "tetragonal WSi₂(112)", "note": "On the lowest proposed path DFT couldn't converge this step's saddle, so the barrier is only an estimate, which may be too high or too low. WOF4* is taken as it lands from the gas, with no full bond from its W to the slab. A form with one may be much lower, and may be the one in which it lands on another face. O* moves distant atoms of the slab by up to 0.49 Å, so its energy may include a change of the face itself. ", "r²SCAN+rVV10": 1.31, "RPBE": 1.94}]}]}